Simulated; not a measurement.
{"formula": "Zr2TiTe4", "space_group": "C2/m", "property": "orbital make-up of the electronic states", "method": {"name": "r²SCAN+rVV10, with Löwdin's projections of the states", "program": "our DFT code", "known_error": "In our tests on 61 crystals, our DFT code and VASP agreed within 0.05 eV on a centre and 1 point on a share nine times in ten, but another choice of orbitals often changes a share by 10 to 60% of itself, and typically moves a centre by 0.1 eV, or by 0.3 for an early metal's d and 0.7 for a metal's p."}, "notes": ["Our DFT code projects the states on free atoms' orbitals, made orthogonal by Löwdin's method, and our own script averages over energy, so counts and shares are approximate.", "A shell's centre is the mean energy of the middle 80% of its filled states, over all its element's atoms, and its marks are the means around their 10% and 90% points. Its count includes its share of the bonds, so a formally empty shell has one too.", "Energies are from the Fermi level, and states are counted down to −17 eV. A shell may have gaps between its marks, so its centre is a mean and needn't be a level. Weight in a distant band can pull a mark far out, and the centre too.", "Densities of states are of both spins, and are converged to about 5%, except beside narrow peaks and in dips. Those at the Fermi level are averaged over about 0.1 eV, so beside a steep edge they take in its tail.", "The rest of the states lies in shells that aren't named, such as most elements' outer s, or in no orbital, as between the atoms. Most metals' empty p shells aren't projected on, so their neighbours' counts and shares take in part of that weight.", "These states are calculated without spin–orbit coupling, which would split Te 5p.", "The remaining notes are on the crystal's structure and ground state.", "r²SCAN+rVV10 can give a metal moments that are too large, or that the real one lacks, and can choose the wrong order."], "structure": {"cell": {"a": 15.135, "b": 3.891, "c": 7.023, "beta": 116.8}, "sites": [["Zr", "4i", 0.2517, 0, 0.2852], ["Ti", "2a", 0, 0, 0], ["Te", "4i", 0.1067, 0, 0.4434], ["Te", "4i", 0.3734, 0, 0.0432]], "relaxed_in": "r²SCAN+rVV10", "starting_structure": "a calculated one from the Alexandria database"}, "values": {"filled_shells": {"Zr 4d": {"electrons_per_atom": 3.1, "centre_eV": -2.57, "lower_mark_eV": null, "upper_mark_eV": -0.3}, "Ti 3d": {"electrons_per_atom": 2.9, "centre_eV": -1.66, "lower_mark_eV": -5.1, "upper_mark_eV": -0.2}, "Te 5s": {"electrons_per_atom": 1.7, "centre_eV": -11.88, "lower_mark_eV": -12.6, "upper_mark_eV": -10.1}, "Te 5p": {"electrons_per_atom": 4.4, "centre_eV": -3.57, "lower_mark_eV": -5.3, "upper_mark_eV": -2.0}}, "states_at_the_fermi_level_per_eV_per_atom": 0.51, "mean_states_per_eV_per_atom_in_ranges_from_the_fermi_level": {"−1.5 to 0 eV": 0.42, "−0.3 to 0 eV": 0.81, "0 to 0.3 eV": 0.46, "0 to 1.5 eV": 0.7}, "shares_at_the_fermi_level_percent": {"Zr 4d": 47, "Ti 3d": 37, "Te 5p": 12, "the rest": 4}, "states_at_the_fermi_level_per_eV_per_atom_of_its_element": {"Zr 4d": 0.85, "Ti 3d": 1.31, "Te 5s": 0.003, "Te 5p": 0.11}}, "ground_state": {"method": "r²SCAN+rVV10", "program": "our DFT code", "energy_above_hull_meV_per_atom": 0, "magnetic_order": "antiferromagnetic"}, "notes_on_the_results": {"notes": ["Part of Zr 4d lies far down, among the s bands, which pull its lower mark down to −7.2 eV, so that isn't given as a value.", "Within 1.5 eV of the Fermi level the density of states, per eV and atom and averaged over about 0.1 eV, is highest (0.99) at −0.25 eV. It stays above half of that from −0.68 to +0.03 eV. Within 1.5 eV of the Fermi level it is lowest (0.074) at −1.15 eV."]}, "run_times": {"this_property": ["Our DFT code, r²SCAN+rVV10 single point with density of states (14 atoms, 10×10×10 k-mesh, 18×18×18 k-mesh for the density of states, spin-polarised): 8.7 min on 16 vCPUs (AMD EPYC)."]}}